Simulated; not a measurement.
{"formula": "Sr3W2O9", "space_group": "C2/c", "property": "point defect", "of": {"defect": "Nb on W's site"}, "method": {"name": "DD-RSH-CAM supercell at one k-point, with the atoms held where r²SCAN left them after a search in PBEsol, and corrected for its size", "program": "VASP 6.6.1, with our DFT code for the band gap and the permittivities, and pydefect 0.10.1 for the correction", "known_error": "Four deep acceptors' levels were 0.4 to 1.2 eV deeper than measured."}, "notes": ["Charges from +3 to −1 were calculated, in a supercell of 84 atoms whose images lie 9.7 Å apart. There, at one mean-value k-point, away from Γ, VASP relaxed 13 defect structures with PBEsol, and then, with r²SCAN, the best at each charge that the defect held. A relaxation stops, often at its first step in the second functional, once it is predicted to gain under 4 meV more in the first or 8 meV in the second, and that gain is counted. One that runs out of steps may have up to 50 meV left. The size correction (after Kumagai and Oba) uses a static permittivity of 20 to 72 by axis.", "Where Nb has a partly filled d or f shell, its levels are less sure, since its structures and spins are r²SCAN's, and a hybrid too can misplace such a shell.", "This Nb has no valence electron left to give once the defect's charge is −1, so at +1 the further holes are on the host's atoms, some of which may have formed a new bond. Only the nearest neighbours are listed, so longer bonds may be left out.", "The remaining notes are on the crystal's structure and ground state.", "The measured crystal that matches it was made under high pressure, and may be only metastable at normal pressure.", "In a wide-gap oxide of Ti, V, Nb, Ta, Mo or W, the gap in r²SCAN is typically 0 to 15% below the measured edge of absorption, by our tests."], "caution": "Some of these results are doubtful; see the notes after them.", "values": {"host_band_gap_eV": 5.46, "stable_charges": [2, 1, -1], "further_charges_may_be_stable": true, "transition_levels": [{"charges": "+2/+1", "above_valence_band_eV": 1.4, "below_conduction_band_eV": 4.05}, {"charges": "+1/-1", "above_valence_band_eV": 1.83, "below_conduction_band_eV": 3.63}]}, "structure": {"cell": {"a": 9.666, "b": 5.585, "c": 13.778, "beta": 103.15}, "sites": [["Sr", "4e", 0, 0.2405, 0.25], ["Sr", "8f", 0.1036, 0.2517, 0.5629], ["W", "8f", 0.1988, 0.259, 0.844], ["O", "4e", 0, 0.7472, 0.25], ["O", "8f", 0.1163, 0.2061, 0.0906], ["O", "8f", 0.1202, 0.4829, 0.9124], ["O", "8f", 0.158, 0.0075, 0.4061], ["O", "8f", 0.2441, 0.4295, 0.2614]], "relaxed_in": "r²SCAN", "starting_structure": "a measured one from the Crystallography Open Database"}, "ground_state": {"method": "r²SCAN", "program": "our DFT code", "energy_above_hull_meV_per_atom": 17, "magnetic_order": "none"}, "notes_on_the_results": {"notes": ["VASP then ran DD-RSH-CAM on five of the defect's structures and on the perfect cell, with the atoms held. Those are the states that were stable in r²SCAN or might become so, and the hybrid hasn't tested any other charge. The valence-band top is the perfect cell's highest level, moved by r²SCAN's step from its k-point to the true top, and the gap of 5.5 eV is DD-RSH-CAM's by our DFT code. These values leave out spin–orbit coupling, which narrows the ground state's gap by 0.07 eV. DD-RSH-CAM's share of exact exchange falls from 100% at short range to 23% at long range, which is the inverse of the crystal's electronic permittivity, and is half way between at 0.3 Å. Where a band edge is made of d levels whose shell isn't full, DD-RSH-CAM's gap can be far too wide: by 1 to 3 eV in the monoxides from MnO to NiO (Liu et al., 2020, J. Phys.: Condens. Matter 32, 015502). In our tests it is 0.7 eV too wide in TiO₂, whose shell is empty, and in LiCoO₂, whose cobalt has no moment, it is 6.5 eV where HSE06 gives 4.2.", "As the Fermi level rises through the gap, the defect's charge goes from +2 to +1, then −1. (+2/+1) lies 1.40 eV above the valence-band top and 4.05 eV below the conduction-band bottom. (+1/−1) lies 1.83 eV above the valence-band top and 3.63 eV below the conduction-band bottom. It takes more than one electron at once, but there the charge 0 lies 0.06 eV higher, so near that a negative U isn't shown.", "Counting from the valence-band top, the study from r²SCAN's energies, in HSE06's gap of 4.3 eV, has (+2/0) unsettled at 0.83 eV; (0/−1) at 0.98 eV. That puts (0/−1) 3.32 eV below HSE06's conduction-band bottom. That study's energy at a charge of 0 isn't plain r²SCAN's, whose self-interaction tends to spread a carrier. The trapped hole's energy is taken from its orbital, as calculated in the same structure without that carrier.", "At a charge of −1, it has 6 O at 1.87 to 2.26 Å, where W had 6 O at 1.80 to 2.18 Å. At a charge of +1, it has 6 O at 1.86 to 2.12 Å, where W had 6 O at 1.80 to 2.18 Å, and lies 0.3 Å off the site, and one O atom has moved 0.9 Å off its site. At a charge of +2, with one unpaired electron and 79% of the atoms' spin on two O, it has 6 O at 1.85 to 2.13 Å, where W had 6 O at 1.80 to 2.18 Å, and lies 0.3 Å off the site, and 2 O atoms have moved 0.8 to 1.0 Å off their sites.", "At a charge of +2, DD-RSH-CAM leaves a force of 3.0 eV/Å, net of any in the perfect cell, on an atom, so that state might gain up to some tenths of an eV by relaxing. With self-interaction taken out, the study in r²SCAN traps a hole 0.98 eV from the valence-band top, at a charge of 0. Methods can differ by half an eV or more on such a carrier, even on one structure.", "In the study in r²SCAN, the last hole at a charge of +2 is bound hardly more deeply, if at all, than one that traps itself in the perfect crystal, which gains 0.78 eV with its self-interaction avoided. So it may belong or pass to the host, and that charge may not be stable."]}, "run_times": {"this_property": ["Our DFT code, r²SCAN DFPT permittivity and Born charges with their ground state (28 atoms, 30 k-points, further k-points of its own for the field's response): 34 s on 16 vCPUs (AMD EPYC).", "Our DFT code, RPA@r²SCAN dielectric matrix at one q-point with its ground state (28 atoms, 3 k-points, 1,511 empty bands, 150 eV screening cutoff): 60 s on 16 vCPUs (AMD EPYC).", "Our DFT code, DD-RSH-CAM single point (28 atoms, 15 k-points): 94 s on 16 vCPUs (AMD EPYC).", "Our DFT code, DD-RSH-CAM's screened stand-in single point with band energies (28 atoms, 15 k-points, bands at 5 k-points): 2.9 min on 16 vCPUs (AMD EPYC).", "Our DFT code, r²SCAN single point (28 atoms, 30 k-points): 15 s on 4 vCPUs (Intel Xeon 6975P-C).", "Our DFT code, HSE06 single point with band energies (28 atoms, 15 k-points, bands at 5 k-points): 2.0 min on 16 vCPUs (AMD EPYC).", "Our DFT code, r²SCAN single point with band energies (28 atoms, 54 k-points, bands at 4 k-points): 16 s on 4 vCPUs (AMD EPYC 9R45).", "Our DFT code, r²SCAN DFPT Γ-point phonons, permittivity and Born charges with their ground state (28 atoms, 30 k-points, further k-points of its own for the field's response): 6 s on one H100 GPU.", "Our DFT code, r²SCAN DFPT Γ-point phonons with their ground state (28 atoms, 120 k-points): 3.7 min on 16 vCPUs (Intel Xeon).", "pydefect, finite-size charge corrections, 26 runs: 2 to 6 s each on 4 vCPUs, summing to 83 s.", "Its runs, timed or not, include those on the perfect crystal, and the semilocal search for the defect's structures."]}}